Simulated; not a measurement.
{"material": "Zn(0001) on LaScO₃(001) (orthorhombic perovskite structure)", "family": "metal films on oxides and halides", "design": {"metal": "Zn(0001)", "substrate": "LaScO3(001)"}, "interface": "Zn(0001) on LaScO₃(001) (orthorhombic perovskite structure)", "metal_structure": "hcp", "model": "A clean film on a clean face, at 0 K. It is strained to a common cell with at least six of its atoms to a layer, and never to a smaller one or a multiple of that, even where the two lattices match, so it usually meets the face at many different sites. The work of adhesion is the work to part them, or twice the metal's surface energy if that is less. The contact angle follows from it by the Young–Dupré equation.", "method": "r²SCAN+rVV10 with PAW at 450 eV, in the DFT code. The learned potential PET-MAD searched for the face's reconstruction and the film's placing, and DFT relaxed the lowest that it found, with the ceramic's lower half held and the film's outer layers rigid. There is no dipole correction. Each material's crystal and surface energy, and an insulator's band edges, were calculated once beforehand, and aren't among this design's timed runs.", "check_against_measurements": {"summary": "The work of adhesion was compared with published wetting, mostly read at second hand (Harding 1970, Ogino 1973, Li 1992, Gladkikh 2015, and others). Nearly all is of liquid drops, whose works were divided by 0.78, the median ratio of the liquids' measured tensions to the calculated surface energies. On 46 pairs, changes were 0.73 J/m² off, against 0.84 for predicting none, but changes of substrate alone were no better than predicting none, and Fe, Co and Ni on silica came out about 1 J/m² too low. So the least change is supported only for a change of metal. A single contact angle, fitted to all pairs, does better, at 0.60. Pairs that reacted in the laboratory were left out, though some are allowed here, such as Ti on MgO. The angle was not scored, and the height and the barrier are unchecked. Three pairs that were found later, on Y₂O₃ and BaTiO₃, were missed by 0.4 to 0.6 J/m², and leave those figures nearly as they are. Only 16 of the listed crystals were compared, so the rest are unchecked, as are films of Sb, Bi and compounds.", "properties": {"work of adhesion": {"bar": "missed, with an error in a change of 0.73 J/m² where at most 0.45 was allowed, and 73% of signs right where 80% were needed", "least_change_taken_as_resolved": "0.8 J/m²"}}, "failed": {"a work of adhesion's change between two substrates": "an error in a change of 0.68 J/m², against a bar of 0.45 and 0.60 for predicting no change"}}, "work_of_adhesion_J_per_m2": 0.87, "work_to_part_J_per_m2": 0.87, "work_to_part_before_sides_relax_J_per_m2": 1.22, "work_to_part_by_PET_MAD_J_per_m2": 0.72, "given_back_as_sides_relax_J_per_m2": {"film": 0.21, "ceramic": 0.13}, "contact_angle_degrees": 59, "metal_surface_energy_J_per_m2": 0.58, "ceramic_surface_energy_mean_of_both_faces_J_per_m2": 1.52, "first_layer_above_highest_ceramic_atom_angstrom": 2.4, "first_layer_to_nearest_ceramic_atom": {"Zn–O": {"least_angstrom": 2.03, "mean_angstrom": 3.02, "film_atoms": 16, "film_atoms_near_the_least": 5, "near_means_within_angstrom": 0.35}, "Zn–La": {"least_angstrom": 3.31, "mean_angstrom": 3.68, "film_atoms": 16, "film_atoms_near_the_least": 10, "near_means_within_angstrom": 0.35}, "Zn–Sc": {"least_angstrom": 3.11, "mean_angstrom": 3.89, "film_atoms": 16, "film_atoms_near_the_least": 4, "near_means_within_angstrom": 0.35}}, "in_the_top_angstrom_of_a_cell_of_the_bare_face": "3 O, 2 La and 2 Sc", "area_angstrom2": 93.2, "film_principal_strains": [0.0521, -0.0666], "angle_as_laid_between_film_shortest_in_plane_bond_and_face_shortest_repeat_degrees": 11.3, "k_mesh": [3, 3, 1], "electron_barrier_with_HSE06_edges_eV": 2.21, "ceramic_HSE06_gap_on_its_mesh_eV": 5.86, "barrier_range_over_the_middle_atoms_eV": 0.39, "barrier_definition": "The bulk's HSE06 conduction edge, lined up on the electrostatic potential at the slab's middle atoms, less the slab's r²SCAN+rVV10 Fermi level. The range is the span of those atoms' line-ups. That span is between single sites of a thin, relaxed slab, and isn't the mean's error. In 173 test designs the innermost atoms alone moved the mean by at most about 0.25 eV.", "bulk_HSE06_and_r2SCAN_edges_seconds_on_16_CPUs": 309, "crystals": ["LaScO₃ is indexed in Pnma, with a = 5.776 Å, b = 8.071 Å, c = 5.665 Å, as DFT relaxed it. It started from the Crystallography Open Database's entry 1532823, which PET-MAD relaxed first."], "structure_relaxed_by_PET_MAD": {"cell_angstrom": [[5.776, 8.071, 0.0], [-5.776, 8.071, 0.0], [0.0, 0.0, 31.052]], "elements": ["O", "O", "O", "O", "O", "O", "La", "La", "Sc", "Sc", "Sc", "Sc", "La", "La", "O", "O", "O", "O", "O", "O", "O", "O", "O", "O", "O", "O", "La", "La", "Sc", "Sc", "Sc", "Sc", "La", "La", "O", "O", "O", "O", "O", "O", "O", "O", "O", "O", "O", "O", "La", "La", "Sc", "Sc", "Sc", "Sc", "La", "La", "O", "O", "O", "O", "O", "O", "O", "O", "O", "O", "O", "O", "La", "La", "Sc", "Sc", "Sc", "Sc", "La", "La", "O", "O", "O", "O", "O", "O", "Zn", "Zn", "Zn", "Zn", "Zn", "Zn", "Zn", "Zn", "Zn", "Zn", "Zn", "Zn", "Zn", "Zn", "Zn", "Zn", "Zn", "Zn", "Zn", "Zn", "Zn", "Zn", "Zn", "Zn", "Zn", "Zn", "Zn", "Zn", "Zn", "Zn", "Zn", "Zn", "Zn", "Zn", "Zn", "Zn", "Zn", "Zn", "Zn", "Zn", "Zn", "Zn", "Zn", "Zn", "Zn", "Zn", "Zn", "Zn", "Zn", "Zn", "Zn", "Zn", "Zn", "Zn", "Zn", "Zn", "Zn", "Zn", "Zn", "Zn", "Zn", "Zn", "Zn", "Zn"], "positions_angstrom": [[-2.062, 12.186, 5.5], [-2.062, 4.114, 5.5], [3.713, 8.003, 5.502], [-2.063, 8.003, 5.502], [0.271, 10.094, 5.806], [0.271, 2.022, 5.806], [2.697, 6.058, 6.321], [-3.078, 6.058, 6.321], [5.529, 8.155, 6.372], [-0.246, 8.155, 6.372], [-0.246, 3.96, 6.371], [-0.246, 12.032, 6.371], [-3.091, 10.094, 6.149], [2.684, 10.094, 6.149], [0.149, 6.058, 6.53], [0.149, 14.13, 6.53], [1.631, 3.757, 7.514], [1.631, 11.828, 7.514], [-4.145, 8.366, 7.516], [1.63, 8.366, 7.516], [-1.11, 11.755, 8.126], [-1.11, 3.684, 8.126], [-1.109, 8.428, 8.128], [4.666, 8.428, 8.128], [3.124, 6.056, 8.607], [-2.651, 6.056, 8.607], [0.253, 2.021, 9.157], [0.253, 10.093, 9.157], [-2.899, 8.07, 9.166], [2.876, 8.07, 9.166], [2.877, 4.042, 9.165], [2.877, 12.114, 9.165], [-0.192, 14.127, 9.18], [-0.192, 6.056, 9.18], [-3.073, 10.092, 9.693], [2.703, 10.092, 9.693], [1.18, 4.453, 10.339], [1.18, 12.525, 10.339], [1.18, 7.654, 10.339], [-4.596, 7.654, 10.339], [-1.698, 12.518, 10.886], [-1.697, 4.455, 10.876], [4.082, 7.656, 10.878], [-1.7, 7.657, 10.885], [-0.21, 10.087, 11.514], [-0.189, 2.025, 11.504], [2.658, 6.051, 11.952], [-3.134, 6.057, 11.95], [5.772, 8.077, 12.05], [-0.0, 8.072, 12.041], [-0.005, 4.041, 12.039], [-0.006, 12.103, 12.063], [-2.628, 10.103, 12.005], [3.16, 10.09, 12.005], [0.212, 6.054, 12.596], [0.214, 14.129, 12.636], [1.837, 3.731, 13.032], [1.83, 11.78, 13.036], [-3.919, 8.377, 13.005], [1.841, 8.384, 13.026], [-1.146, 11.77, 13.806], [-1.208, 3.71, 13.773], [-1.142, 8.336, 13.835], [4.605, 8.455, 13.763], [3.147, 6.047, 14.492], [-2.792, 6.052, 14.557], [-0.242, 2.061, 15.232], [-0.279, 10.058, 15.267], [-3.092, 8.153, 14.769], [2.74, 8.089, 14.748], [2.707, 3.988, 14.776], [2.684, 12.054, 14.776], [-0.219, 14.117, 14.924], [-0.327, 6.084, 14.858], [-2.703, 10.099, 15.302], [3.049, 10.064, 15.432], [0.885, 4.222, 15.686], [0.903, 12.173, 15.746], [0.982, 7.857, 15.748], [-4.887, 8.042, 15.693], [-0.356, 18.253, 18.582], [-1.559, 15.782, 18.065], [-2.556, 13.353, 18.182], [2.251, 18.966, 18.448], [-1.857, 20.316, 18.251], [-2.814, 17.976, 17.513], [-4.114, 15.382, 17.556], [0.659, 20.701, 17.64], [-3.157, 22.499, 18.217], [-4.422, 19.983, 17.688], [-5.31, 17.456, 18.578], [-0.66, 22.763, 18.524], [-4.79, 24.286, 17.671], [-5.758, 21.947, 18.655], [-6.819, 19.438, 18.532], [-2.091, 24.884, 18.354], [0.47, 19.459, 20.835], [-0.84, 16.884, 20.85], [-1.915, 14.55, 20.645], [2.908, 20.188, 20.891], [-1.125, 21.466, 20.836], [-2.115, 19.032, 20.72], [-3.264, 16.606, 19.933], [1.349, 21.97, 20.032], [-2.466, 23.599, 20.881], [-3.706, 20.892, 20.198], [-4.632, 18.495, 20.946], [0.124, 24.057, 20.874], [1.619, 17.207, 20.14], [0.779, 14.925, 20.962], [-6.128, 20.565, 20.927], [-1.542, 26.08, 20.771], [0.394, 18.066, 23.182], [-0.688, 15.544, 23.182], [-1.772, 13.021, 23.182], [2.921, 18.57, 23.182], [-1.05, 20.084, 23.182], [-2.132, 17.561, 23.182], [-3.215, 15.039, 23.182], [1.477, 20.588, 23.182], [-2.493, 22.102, 23.182], [-3.576, 19.579, 23.182], [-4.659, 17.057, 23.182], [0.033, 22.606, 23.182], [-3.937, 24.119, 23.182], [-5.02, 21.597, 23.182], [-6.103, 19.075, 23.182], [-1.41, 24.624, 23.182], [0.274, 19.579, 25.552], [-0.809, 17.057, 25.552], [-1.892, 14.535, 25.552], [2.801, 20.084, 25.552], [-1.17, 21.597, 25.552], [-2.253, 19.075, 25.552], [-3.336, 16.552, 25.552], [1.357, 22.102, 25.552], [-2.614, 23.615, 25.552], [-3.697, 21.093, 25.552], [-4.78, 18.57, 25.552], [-0.087, 24.119, 25.552], [1.718, 17.561, 25.552], [0.635, 15.039, 25.552], [-6.224, 20.588, 25.552], [-1.531, 26.137, 25.552]]}, "structure_relaxed_by_DFT": {"cell_angstrom": [[5.776, 8.071, 0.0], [-5.776, 8.071, 0.0], [0.0, 0.0, 31.052]], "elements": ["O", "O", "O", "O", "O", "O", "La", "La", "Sc", "Sc", "Sc", "Sc", "La", "La", "O", "O", "O", "O", "O", "O", "O", "O", "O", "O", "O", "O", "La", "La", "Sc", "Sc", "Sc", "Sc", "La", "La", "O", "O", "O", "O", "O", "O", "O", "O", "O", "O", "O", "O", "La", "La", "Sc", "Sc", "Sc", "Sc", "La", "La", "O", "O", "O", "O", "O", "O", "O", "O", "O", "O", "O", "O", "La", "La", "Sc", "Sc", "Sc", "Sc", "La", "La", "O", "O", "O", "O", "O", "O", "Zn", "Zn", "Zn", "Zn", "Zn", "Zn", "Zn", "Zn", "Zn", "Zn", "Zn", "Zn", "Zn", "Zn", "Zn", "Zn", "Zn", "Zn", "Zn", "Zn", "Zn", "Zn", "Zn", "Zn", "Zn", "Zn", "Zn", "Zn", "Zn", "Zn", "Zn", "Zn", "Zn", "Zn", "Zn", "Zn", "Zn", "Zn", "Zn", "Zn", "Zn", "Zn", "Zn", "Zn", "Zn", "Zn", "Zn", "Zn", "Zn", "Zn", "Zn", "Zn", "Zn", "Zn", "Zn", "Zn", "Zn", "Zn", "Zn", "Zn", "Zn", "Zn", "Zn", "Zn"], "positions_angstrom": [[-2.062, 12.186, 5.5], [-2.062, 4.114, 5.5], [3.713, 8.003, 5.502], [-2.063, 8.003, 5.502], [0.271, 10.094, 5.806], [0.271, 2.022, 5.806], [2.697, 6.058, 6.321], [-3.078, 6.058, 6.321], [5.529, 8.155, 6.372], [-0.246, 8.155, 6.372], [-0.246, 3.96, 6.371], [-0.246, 12.032, 6.371], [-3.091, 10.094, 6.149], [2.684, 10.094, 6.149], [0.149, 6.058, 6.53], [0.149, 14.13, 6.53], [1.631, 3.757, 7.514], [1.631, 11.828, 7.514], [-4.145, 8.366, 7.516], [1.63, 8.366, 7.516], [-1.11, 11.755, 8.126], [-1.11, 3.684, 8.126], [-1.109, 8.428, 8.128], [4.666, 8.428, 8.128], [3.124, 6.056, 8.607], [-2.651, 6.056, 8.607], [0.253, 2.021, 9.157], [0.253, 10.093, 9.157], [-2.899, 8.07, 9.166], [2.876, 8.07, 9.166], [2.877, 4.042, 9.165], [2.877, 12.114, 9.165], [-0.192, 14.127, 9.18], [-0.192, 6.056, 9.18], [-3.073, 10.092, 9.693], [2.703, 10.092, 9.693], [1.18, 4.453, 10.339], [1.18, 12.525, 10.339], [1.18, 7.654, 10.339], [-4.596, 7.654, 10.339], [-1.688, 12.528, 10.865], [-1.69, 4.451, 10.856], [4.091, 7.656, 10.854], [-1.692, 7.648, 10.864], [-0.193, 10.086, 11.514], [-0.148, 2.025, 11.507], [2.676, 6.053, 11.962], [-3.117, 6.051, 11.967], [5.782, 8.069, 12.044], [0.007, 8.074, 12.035], [0.007, 4.045, 12.033], [0.003, 12.101, 12.057], [-2.63, 10.099, 12.053], [3.179, 10.092, 12.018], [0.19, 6.058, 12.581], [0.197, 14.122, 12.622], [1.845, 3.765, 13.015], [1.841, 11.784, 13.022], [-3.928, 8.357, 13.003], [1.845, 8.386, 13.014], [-1.149, 11.767, 13.78], [-1.202, 3.714, 13.741], [-1.162, 8.341, 13.796], [4.604, 8.474, 13.717], [3.165, 6.059, 14.476], [-2.806, 6.038, 14.537], [-0.163, 2.06, 15.178], [-0.269, 10.046, 15.243], [-3.101, 8.13, 14.775], [2.77, 8.099, 14.73], [2.714, 4.017, 14.771], [2.713, 12.036, 14.769], [-0.187, 14.078, 14.926], [-0.319, 6.095, 14.849], [-2.803, 10.104, 15.188], [3.078, 10.062, 15.411], [0.885, 4.244, 15.646], [0.917, 12.114, 15.698], [1.0, 7.872, 15.692], [-4.902, 8.012, 15.68], [-0.322, 18.271, 18.488], [-1.551, 15.861, 18.182], [-2.602, 13.346, 18.166], [2.214, 18.751, 18.15], [-1.841, 20.305, 18.214], [-2.852, 17.959, 17.499], [-4.103, 15.391, 17.535], [0.711, 20.713, 17.641], [-3.243, 22.387, 18.236], [-4.416, 19.982, 17.688], [-5.315, 17.441, 18.506], [-0.651, 22.758, 18.415], [-4.725, 24.328, 17.702], [-5.802, 21.935, 18.528], [-6.856, 19.423, 18.402], [-2.123, 24.796, 18.256], [0.348, 19.558, 20.7], [-0.839, 16.942, 20.715], [-1.914, 14.514, 20.612], [2.831, 20.062, 20.626], [-1.159, 21.504, 20.706], [-2.199, 18.995, 20.574], [-3.338, 16.531, 20.119], [1.353, 22.036, 20.203], [-2.552, 23.562, 20.667], [-3.691, 20.978, 20.443], [-4.695, 18.536, 20.784], [0.007, 24.062, 20.738], [1.719, 17.489, 20.524], [0.719, 14.995, 20.752], [-6.198, 20.545, 20.762], [-1.511, 26.07, 20.628], [0.352, 18.066, 22.998], [-0.73, 15.544, 22.998], [-1.814, 13.022, 22.998], [2.879, 18.571, 22.998], [-1.092, 20.084, 22.998], [-2.174, 17.562, 22.998], [-3.257, 15.04, 22.998], [1.435, 20.589, 22.998], [-2.535, 22.102, 22.998], [-3.618, 19.58, 22.998], [-4.701, 17.058, 22.998], [-0.009, 22.607, 22.998], [-3.979, 24.12, 22.998], [-5.062, 21.598, 22.998], [-6.145, 19.075, 22.998], [-1.452, 24.624, 22.998], [0.232, 19.58, 25.368], [-0.851, 17.058, 25.368], [-1.934, 14.535, 25.368], [2.759, 20.084, 25.368], [-1.212, 21.598, 25.368], [-2.295, 19.075, 25.368], [-3.378, 16.553, 25.368], [1.315, 22.102, 25.368], [-2.656, 23.616, 25.368], [-3.739, 21.093, 25.368], [-4.822, 18.571, 25.368], [-0.129, 24.12, 25.368], [1.676, 17.562, 25.368], [0.593, 15.04, 25.368], [-6.266, 20.589, 25.368], [-1.573, 26.138, 25.368]]}, "run_times": ["search of a film's placings with PET-MAD (144 atoms): 187 s on 16 vCPUs (AMD EPYC).", "r²SCAN+rVV10 relaxation of a slab, 5 runs (64 to 144 atoms): 50 to 671 s each on 16 vCPUs (AMD EPYC).", "r²SCAN+rVV10 levels of a slab (144 atoms): 190 s on 16 vCPUs (AMD EPYC)."]}